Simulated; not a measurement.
{"formula": "Fe2ScF9", "space_group": "P-3m1", "property": "effective masses", "method": {"name": "r²SCAN+U without spin–orbit coupling or phonons, as the bare bands' conductivity masses, averaged over each edge's carriers at 300 K", "program": "The DFT code and BoltzTraP2 26.3.1"}, "notes": ["A carrier's mass is the harmonic mean over directions.", "The distance to the next band is the least at one k-point, among the states within 0.1 eV of the edge.", "The moments are held in their order, which a real crystal may have lost at 300 K. Another order, even of nearly the same energy, can halve or double a heavy mass.", "Values are capped at 50 mₑ. A heavier mass is only rough, and the interpolation's noise can make it far too light.", "These masses can depend strongly on the U, and with the same U two codes differed by a quarter in one of our tests. Real carriers in such a crystal may hop as small polarons, which are left out.", "The remaining notes are on the crystal's structure and ground state.", "In our tests on five chlorides and bromides, the gap in r²SCAN with a U was up to 1.5 eV too narrow. We have tested no fluoride, whose gap may be several eV too narrow.", "r²SCAN+U can choose the wrong magnetic order, or give one to a crystal that really has none."], "caution": "Some of these results are doubtful; see the notes after them.", "structure": {"cell": {"a": 5.535, "c": 6.786}, "sites": [["Fe", "2d", "1/3", "2/3", 0.3394], ["Sc", "1a", 0, 0, 0], ["F", "3f", 0.5, 0, 0.5], ["F", "6i", 0.1702, 0.8298, 0.1729]], "relaxed_in": "r²SCAN+U (U = 2.5 eV on Fe)", "starting_structure": "a calculated one, made by putting other elements into a structure from the Materials Project or the Crystallography Open Database and relaxing it with the learned potential PET-OMat"}, "values": {"electron_mass_mₑ": 33, "electron_masses_by_direction_mₑ": {"in the ab plane": 22, "along c": "over 50"}, "electron_density_of_states_mass_mₑ": 36, "effective_density_of_conduction_states_at_300_K_per_cm3": 5.4e+21, "conduction_bottom_at": "Γ", "distance_to_the_next_conduction_band_of_its_spin_eV": 0.0, "hole_mass_mₑ": 2.9, "hole_masses_by_direction_mₑ": {"in the ab plane": 2.9, "along c": 3.0}, "hole_density_of_states_mass_mₑ": 9.3, "effective_density_of_valence_states_at_300_K_per_cm3": 7.2e+20, "valence_top_at": "A", "distance_to_the_next_valence_band_of_its_spin_eV": 0.0}, "ground_state": {"method": "r²SCAN+U", "program": "dft", "energy_above_hull_meV_per_atom": 12, "magnetic_order": "antiferromagnetic"}, "notes_on_the_results": {"notes": ["The conduction band comes within 0.02 eV of its bottom at A too.", "Electrons, whose edge lies at Γ: 22.5 mₑ in the ab plane and 780 along c, with a harmonic mean of 33.2. Their band comes within 0.02 eV of that edge at A, where the gap counts as direct. Their density-of-states mass, with all bands and valleys, is 36.0 mₑ. At the edge's own wavevector, the next band of its spin lies 0.02 eV higher. Among the states within 0.1 eV of the edge, that vertical distance falls to zero.", "Two bands of one spin meet at the valence top."], "on_the_method": {"known_error": "We have no test on magnets or on bands as narrow as its electrons', whose masses depend strongly on the functional and the U, and whose real carriers often hop as small polarons."}}, "run_times": {"this_property": ["r²SCAN+U single point with band energies, 6 runs (12 atoms, 288 k-points, spin-polarised): from 11 s (bands at 21 k-points) to 41 s (bands at 320 k-points) on 16 vCPUs (AMD EPYC), summing to 2.6 min.", "BoltzTraP2, band interpolation and Boltzmann transport (12 atoms, 18 bands, 513 irreducible k-points): 22 s on 4 vCPUs (AMD EPYC).", "Together these used 43 vCPU-minutes."]}}